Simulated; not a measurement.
{"formula": "Li2Pb3ThTe6", "space_group": "C2/m", "property": "Bader charges", "method": {"name": "r²SCAN+rVV10, with Bader's analysis of the density", "program": "our DFT code", "known_error": "In our tests on over 100 crystals, our DFT code's and VASP's mean charges of an element differed by 0.01 e in the median, and by about 0.3 e at most, in perchlorates, where our DFT code's match a calculation with all the electrons."}, "notes": ["A Bader charge is not an oxidation state: in a salt it's usually smaller, and in an alloy it also counts how the atoms share the space.", "Our own script averages the atoms' charges, and gives any maximum of the density on a bond between two like atoms of a non-metal or metalloid to those atoms.", "The values leave out spin–orbit coupling.", "The remaining notes are on the crystal's structure and ground state.", "Without spin–orbit coupling, the gap in r²SCAN+rVV10 of a compound of Pb, Bi or Po can be far wider than the real one, as it is in PbTe and Bi₂Te₃.", "With spin–orbit coupling a gap in r²SCAN+rVV10 is usually too narrow, so it needn't be nearer the real one than the gap without."], "values": {"mean_charges_e": {"Li": 0.91, "Pb": 0.8, "Th": 2.02, "Te": -1.04}, "mean_basin_volumes_Å3": {"Li": 4.5, "Pb": 27.2, "Th": 24.1, "Te": 44.9}}, "structure": {"cell": {"a": 7.713, "b": 13.371, "c": 7.88, "beta": 108.95}, "sites": [["Li", "4g", 0, 0.1728, 0], ["Pb", "2c", 0, 0, 0.5], ["Pb", "4h", 0, 0.338, 0.5], ["Th", "2b", 0, 0.5, 0], ["Te", "4i", 0.2435, 0, 0.2365], ["Te", "8j", 0.2459, 0.3332, 0.2337]], "relaxed_in": "r²SCAN+rVV10", "starting_structure": "a calculated one from the Alexandria database"}, "ground_state": {"method": "r²SCAN+rVV10", "program": "our DFT code", "energy_above_hull_meV_per_atom": 22, "magnetic_order": "none"}, "run_times": {"this_property": ["Our DFT code, r²SCAN+rVV10 single point with Bader charges (12 atoms, 108 k-points): 10 s on 16 vCPUs (AMD EPYC)."]}}